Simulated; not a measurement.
{"material": "amorphous Hf₆₇La₃₃ oxynitride with 36% N", "nominal_atomic_percent": {"Hf": 26.22, "La": 12.92, "N": 21.91, "O": 38.95}, "how_its_cells_were_made": "The learned potential PET-MAD-S 1.6 cooled 6 melts of about 99 atoms (starting temperature 4300 to 4500 K) at 96 to 99 K/ps, with its pressure corrected to DFT's, to 45% of their starting temperature, and then to 300 K in a few ps. VASP, in r²SCAN+rVV10 without spin, then relaxed each glass's atoms and volume at 0 K. Springs kept the hot anions from pairing. So fast a quench leaves more disorder than a real glass has, and the composition may really crystallise or unmix.", "cell": "Number 2 of 6. One cell's values scatter about the glass's.", "atoms_in_the_cell": {"Hf": 27, "La": 12, "N": 22, "O": 39}, "structure": {"method": "A learned potential's quench, last relaxed in r²SCAN+rVV10 by our DFT code.", "cubic_cell_side_angstrom": 11.22, "positions_angstrom": {"Hf": [[3.1, 7.48, 0.6], [4.95, 4.45, 0.5], [1.28, 2.5, 6.93], [11.2, 10.83, 3.81], [0.1, 9.04, 6.91], [4.66, 1.58, 2.15], [3.3, 5.24, 9.36], [11.07, 6.92, 9.57], [1.03, 5.0, 0.71], [7.34, 2.32, 10.5], [8.03, 11.14, 3.41], [8.27, 8.77, 5.38], [9.14, 4.97, 0.18], [9.63, 1.0, 6.04], [1.68, 5.6, 6.57], [6.23, 7.39, 0.01], [7.45, 10.3, 11.12], [8.38, 8.25, 8.68], [3.77, 5.74, 3.19], [10.39, 11.1, 9.21], [10.11, 3.02, 8.87], [4.29, 10.82, 10.56], [2.76, 8.34, 8.66], [1.75, 10.37, 1.11], [4.32, 2.64, 7.98], [3.5, 2.85, 4.78], [6.83, 5.2, 9.07]], "La": [[10.21, 1.52, 1.1], [5.34, 9.05, 2.75], [1.04, 7.55, 3.73], [6.49, 11.02, 7.7], [5.39, 7.09, 6.46], [1.98, 2.07, 10.35], [7.01, 3.01, 5.78], [7.19, 5.64, 3.07], [9.47, 8.23, 1.64], [10.74, 3.64, 3.95], [9.35, 5.59, 6.45], [2.96, 10.69, 6.02]], "N": [[9.96, 10.6, 7.17], [2.5, 3.88, 8.09], [3.12, 1.68, 6.5], [0.28, 1.53, 8.47], [5.1, 4.21, 9.45], [0.96, 7.21, 7.69], [9.45, 9.63, 3.98], [9.6, 1.22, 3.77], [8.64, 10.74, 1.44], [2.08, 6.26, 2.04], [4.76, 6.44, 1.47], [10.71, 6.52, 0.3], [1.05, 9.57, 5.13], [2.91, 4.25, 11.19], [4.36, 3.74, 2.89], [6.98, 5.38, 0.03], [2.75, 9.33, 10.58], [10.93, 3.95, 10.49], [9.12, 1.32, 9.97], [3.79, 1.09, 9.19], [3.4, 0.54, 0.87], [5.63, 9.4, 0.3]], "O": [[6.64, 7.22, 9.08], [3.45, 6.48, 7.66], [8.14, 8.33, 10.84], [1.86, 6.64, 10.22], [4.24, 9.17, 7.51], [7.11, 8.81, 7.12], [0.39, 1.26, 5.44], [0.41, 3.54, 1.92], [9.51, 7.92, 6.87], [6.3, 0.53, 10.25], [2.74, 6.34, 4.95], [8.21, 3.77, 9.37], [8.54, 4.26, 4.59], [5.75, 2.62, 0.7], [0.43, 0.01, 10.92], [7.15, 7.73, 1.99], [9.2, 5.49, 2.12], [9.2, 6.24, 9.04], [0.06, 5.9, 5.13], [10.46, 8.82, 9.33], [8.15, 10.2, 9.16], [4.8, 3.71, 5.97], [3.8, 1.06, 3.93], [0.32, 9.34, 2.22], [5.2, 6.89, 4.14], [8.46, 3.06, 0.8], [2.98, 8.92, 2.12], [9.15, 2.71, 6.91], [0.97, 0.59, 2.37], [4.35, 7.03, 10.19], [6.17, 0.43, 2.6], [7.62, 0.66, 5.67], [6.3, 2.1, 7.85], [6.96, 5.27, 7.05], [7.94, 6.95, 4.87], [1.74, 3.73, 5.18], [1.64, 9.87, 7.89], [0.01, 4.21, 7.29], [6.69, 9.69, 4.51]]}}, "density": {"method": "The volume that VASP's r²SCAN+rVV10 gave after the learned potential's quench.", "known_error": "It was 4% from the measured density (root mean square) in 45 oxide glasses and dense films.", "g_per_cm3": 8.72}, "thermal_conductivity": {"method": "Calculated by the harmonic theory of Allen and Feldman, in r²SCAN+rVV10 without spin, by our plane-wave PAW DFT code. That relaxed the cell's atoms again at its volume, to 0.003 eV/Å, and found its force constants by perturbation theory, at 500 eV and Γ. They were interpolated to 4×4×4 wavevectors, with the long-ranged forces of the Born charges. A mode's diffusivity sums its couplings to the others by the heat flux, and we gave that sum's delta function a Gaussian's standard deviation of 1 meV, which is four spacings of the lower half of the modes. The modes have Bose–Einstein statistics, and the structure is frozen at every temperature. Anharmonicity, the long free paths of sound waves, any electrons' heat and a film's interfaces are left out.", "known_error": "It usually reads low, and it failed its check on films. For about 55 bulk oxide glasses at room temperature, it gave a median 0.8 of the measured value, and 0.65 to 1.1 for eight in ten. About a quarter of those were measured as diffusivities, which we multiplied by our own heat capacities. For 19 oxide and nitride films the median was 0.8 too, but that range was 0.5 to 1.6, and it predicted the changes between one laboratory's films no better than assuming none. In–Zn and In–Ga–Zn oxides read 0.45 to 0.75, and no oxide of Hf or Zr could be checked. Other temperatures are nearly unchecked, and the cold values can be much lower still, as Si₃N₄'s was at 100 K.", "cautions": ["Some of these results are doubtful; see the notes after them."], "at_300_k_w_per_m_k": 0.776, "along_x_y_and_z_at_300_k_w_per_m_k": [0.83, 0.743, 0.754], "by_temperature_w_per_m_k": {"100 K": 0.417, "150 K": 0.552, "200 K": 0.653, "250 K": 0.725, "300 K": 0.776, "400 K": 0.838, "500 K": 0.872, "600 K": 0.893}, "notes_on_the_results": {"cautions": ["In this cell, some interpolated modes away from Γ are imaginary, and are left out."]}}, "dielectric_response": {"method": "Perturbation theory in r²SCAN+rVV10 by our DFT code, on a shifted 2×2×2 mesh, with the ions' part from the harmonic modes at Γ. One soft mode can dominate that part in a cell.", "known_error": "These weren't themselves checked against measurements. In 356 oxide cells both constants were a median 2% above those of a method in VASP, whose static constant erred by about 25% against measured oxides. That one was 1.6 to 1.8 times too high for five of nine films with much La or Zr, and only 0.4 to 0.6 of the four highest measured constants, those of Nb₂O₅, SrTa₂O₆, LaLuO₃ and a bismuth borate.", "electronic_dielectric_constant": 5.5, "static_dielectric_constant": 29.8, "mean_born_charges_e": {"Hf": 4.68, "La": 4.28, "N": -3.31, "O": -2.69}}, "run_times": ["r²SCAN+rVV10 relaxation, perturbation theory with a field and Allen–Feldman sums in our DFT code (100 atoms): 927 s on 16 vCPUs (AMD EPYC)."]}